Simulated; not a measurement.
{"series": "H2* → 2 H* on tetragonal MoSi₂(112)", "what_changes": "the layer that covers the face", "about": "These values are gathered from the members' own records, and the series may have further members that aren't given here. A pair of members is compared in the methods that have both. The methods disagree on it if two put it in opposite orders, each by more than any stated margin, and it's otherwise too close to tell if one is within that margin. Signs are counted likewise. A percentage is null where the mean size is within the margin. Agreement between methods doesn't show that they're right.", "quantities": [{"quantity": "the top above the free molecule, in eV", "methods_and_checks": ["Plane-wave PAW DFT. rev-vdW-DF2 made the structures and vibrations, from starts that learned potentials proposed, and r²SCAN+rVV10, optB88-vdW and RPBE are single points on those structures. optB88-vdW is close kin to rev-vdW-DF2, so their agreement shows little. RPBE has no dispersion, so it binds large fragments too weakly, to the slab and to each other. A star marks what is adsorbed. Energies are electronic, with no zero-point energy unless they say so. PET-MAD ran with D3 dispersion. A covered cell keeps its whole layer, and no barrier to getting through that is counted. Against 15 barriers of small molecules on Ru, Rh, Ir and NiAl, derived from measurements (three are those of functionals that match molecular beams, one of them RPBE), the mean absolute error was 0.41 eV (46% of the mean size) in rev-vdW-DF2, 0.50 (55%) in r²SCAN+rVV10, 0.35 (39%) in optB88-vdW and 0.16 (18%) in RPBE. On average rev-vdW-DF2 put the 7 from the gas 0.56 eV (77%) too low, the 5 splittings on the surface 0.29 eV (31%) too low and the 3 recombinations 0.28 eV (22%) too high. In rev-vdW-DF2, 29 differences between them of over 0.2 eV (0.87 on average) were 58% off, and 86% had the right sign. So rev-vdW-DF2 missed our pass mark (0.2 eV and 25%, with differences under 50% off and 85% right in sign). RPBE met it. Trends between faces are barely tested. No measured case had a halogen, a precursor or a large ligand, or was on Mo or a silicide. That check is of clean faces. Among spectators only two values were checked, water's binding among O on Ru and CO's barrier to burning among O on Rh (with 0.44 of a layer, against the measured 0.5), and the mean absolute error was 0.18 eV (20% of the mean size) in rev-vdW-DF2, 0.33 (37%) in r²SCAN+rVV10, 0.18 (21%) in optB88-vdW and 0.27 (30%) in RPBE. These are too few for a pass."], "members": [{"member": "none", "rev-vdW-DF2": 0.64, "r²SCAN+rVV10": 0.61, "optB88-vdW": 0.69, "RPBE": 0.8}, {"member": "CH*, 4 in the cell, or 3.2 a nm²", "note": "Its own record lists doubts.", "rev-vdW-DF2": 0.5, "r²SCAN+rVV10": 0.48, "optB88-vdW": 0.52, "RPBE": 0.68}, {"member": "Cl*, 10 in the cell, or 8.1 a nm²", "note": "The reactants are still whole on both sides of this saddle, so it only changes how they're bound. Its own record lists doubts.", "rev-vdW-DF2": 0.79, "r²SCAN+rVV10": 0.64, "optB88-vdW": 0.84, "RPBE": 1.19}, {"member": "H*, 12 in the cell, or 9.7 a nm²", "note": "The reactants are still whole on both sides of this saddle, so it only changes how they're bound. Its own record lists doubts. ", "rev-vdW-DF2": 1.27, "r²SCAN+rVV10": 1.3, "optB88-vdW": 1.26, "RPBE": 1.59}, {"member": "Si*, 15 in the cell, or 12.1 a nm²", "note": "Its own record lists doubts. ", "rev-vdW-DF2": 0.63, "r²SCAN+rVV10": 0.4, "optB88-vdW": 0.68, "RPBE": 0.83}, {"member": "O*, 18 in the cell, or 14.5 a nm²", "note": "Its own record lists doubts. ", "rev-vdW-DF2": 1.0, "r²SCAN+rVV10": 1.09, "optB88-vdW": 0.92, "RPBE": 1.41}, {"member": "F*, 21 in the cell, or 16.9 a nm²", "note": "The saddle's mode hardly changes the reacting H–H distance, so it's mainly another motion, such as a turn, a slide or an approach to the slab. Its own record lists doubts. ", "rev-vdW-DF2": 1.2, "r²SCAN+rVV10": 1.18, "optB88-vdW": 1.18, "RPBE": 1.48}, {"member": "Si*, 21 in the cell, or 16.9 a nm²", "note": "Its own record lists doubts. ", "rev-vdW-DF2": 0.67, "r²SCAN+rVV10": 0.69, "optB88-vdW": 0.71, "RPBE": 0.81}], "agreement": {"margin": 0.05, "all methods but RPBE": {"on_each_member's_sign": {"agree": 8, "disagree": 0}, "on_each_pair's_order": {"agree": 22, "disagree": 1, "too_close_to_tell": 5}}, "all methods": {"on_each_member's_sign": {"agree": 8, "disagree": 0}, "on_each_pair's_order": {"agree": 22, "disagree": 1, "too_close_to_tell": 5}}, "r²SCAN+rVV10 against rev-vdW-DF2": {"on_each_member's_sign": {"agree": 8, "disagree": 0}, "on_each_pair's_order": {"agree": 22, "disagree": 1, "too_close_to_tell": 5}, "mean_difference": -0.0388, "mean_absolute_difference_as_percent_of_the_mean_size": 8.8, "mean_absolute_difference_in_changes_between_members_as_percent_of_their_mean_size": 34.9}, "optB88-vdW against rev-vdW-DF2": {"on_each_member's_sign": {"agree": 8, "disagree": 0}, "on_each_pair's_order": {"agree": 25, "disagree": 0, "too_close_to_tell": 3}, "mean_difference": 0.0125, "mean_absolute_difference_as_percent_of_the_mean_size": 4.8, "mean_absolute_difference_in_changes_between_members_as_percent_of_their_mean_size": 15.5}, "RPBE against rev-vdW-DF2": {"on_each_member's_sign": {"agree": 8, "disagree": 0}, "on_each_pair's_order": {"agree": 25, "disagree": 0, "too_close_to_tell": 3}, "mean_difference": 0.261, "mean_absolute_difference_as_percent_of_the_mean_size": 31.2, "mean_absolute_difference_in_changes_between_members_as_percent_of_their_mean_size": 38.0}}}]}